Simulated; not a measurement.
{"formula": "Ga2S3", "space_group": "Imm2", "property": "surface energy and band edges", "of": {"face": "(1 1 0)", "termination": "S, with Ga at 0.61 Å beneath it as cut"}, "method": {"name": "r²SCAN on a slab, with HSE06 for the band edges that are marked so", "program": "dft", "known_error": "In our tests on ten faces, ionisation energies were on average 0.4 eV off in HSE06 and 0.8 in r²SCAN, and up to 1.1 and 1.7 too low (MgO), and seven faces' affinities 0.3 and 0.4 eV off on average, and up to 0.9 and 1.2; the surface energy is untested."}, "notes": ["The cut breaks 6.4 Ga–S (2.32 Å) bonds per nm², for the two new faces together.", "The slab is bare and stoichiometric. A learned potential (PET-OMat) chose its cut and starting positions, from which r²SCAN relaxed it, with its middle held. A reconstruction may have been missed.", "The remaining notes are on the crystal's structure and ground state.", "The gap in r²SCAN is typically 20 to 30% too narrow, by our tests."], "values": {"surface_energy_J_per_m2": 0.45, "ionisation_energy_eV": 6.31, "electron_affinity_eV": 4.36, "ionisation_energy_hse06_eV": 6.76, "electron_affinity_hse06_eV": 4.17, "gap_at_face_eV": 1.95, "tensile_surface_stress_averaged_over_directions_N_per_m": -0.2, "outer_atoms_move_out_from_slab_middle_A": {"S": 0.02}}, "structure": {"cell": {"a": 3.677, "b": 11.135, "c": 5.365}, "sites": [["Ga", "4d", 0, 0.1593, 0], ["S", "2a", 0, 0, 0.2434], ["S", "4d", 0, 0.3338, 0.2358]], "relaxed_in": "r²SCAN", "starting_structure": "a calculated one from the Alexandria database", "slab": {"atoms": 35, "thickness_A": 24.4, "surface_cell": {"a": 5.37, "b": 6.45, "gamma": 114.6}}}, "ground_state": {"method": "r²SCAN", "program": "dft", "energy_above_hull_meV_per_atom": 0, "magnetic_order": "none"}, "run_times": {"this_property": ["The learned potential PET-OMat, first guess at the structure, which DFT may not use (5 atoms): 14 s on 4 vCPUs (Intel Xeon).", "The learned potential PET-OMat, screening and relaxations of candidate slabs, 3 runs (at most 128 atoms): from 29 s (1 face) to 4.8 min (14 faces) on 16 vCPUs, summing to 5.8 min.", "r²SCAN relaxation in a fixed cell, 5 runs (cell with vacuum): from 21 s (20 atoms, 15 k-points, 3 steps) to 3.0 min (45 atoms, 6 k-points, 5 steps) on 16 vCPUs, summing to 6.3 min.", "r²SCAN relaxation in a fixed cell (15 atoms, 15 k-points, cell with vacuum, 3 steps): 42 s on 4 vCPUs (Intel Xeon).", "r²SCAN single point, 11 runs: from 6 s (5 atoms, 112 k-points) to 1.9 min (45 atoms, 8 k-points, cell with vacuum) on 4 vCPUs, summing to 6.3 min.", "r²SCAN single point (35 atoms, 16 k-points, cell with vacuum): 35 s on 16 vCPUs (AMD EPYC).", "r²SCAN single point with band energies, 3 runs (cell with vacuum): from 17 s (20 atoms, 24 k-points, bands at 33 k-points) to 3.1 min (45 atoms, 8 k-points, bands at 18 k-points) on 16 vCPUs (AMD EPYC), summing to 4.2 min.", "r²SCAN single point with band energies (5 atoms, 72 k-points, bands at 1 k-point): 4 s on 4 vCPUs (Intel Xeon).", "HSE06 single point with band energies (5 atoms, 72 k-points, bands at 2 k-points): 24 s on 16 vCPUs (AMD EPYC).", "HSE06 single point, 3 runs (cell with vacuum): from 76 s (15 atoms, 12 k-points) to 8.1 min (30 atoms, 6 k-points) on 16 vCPUs, summing to 17 min.", "Together these used 9.6 vCPU-hours.", "These runs were for 3 cuts of its faces together."]}}